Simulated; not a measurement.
{"material": "amorphous As₅₀Te₄₂Se₈", "nominal_atomic_percent": {"As": 50.0, "Se": 8.0, "Te": 42.0}, "how_its_cells_were_made": "A learned potential (a NEP) cooled 6 melts of about 100 atoms (starting temperature 1200 K) at 0.7 K/ps, under 0.3 GPa, and another, PET-MAD, annealed them. VASP, in r²SCAN+rVV10 without spin, then relaxed each glass's atoms and volume at 0 K. The melts were cooled under a load, which was chosen to bring six trial glasses near their measured densities. So fast a quench leaves more disorder than a real glass has, and the composition may really crystallise or unmix.", "cell": "Number 3 of 6. One cell's values scatter about the glass's.", "atoms_in_the_cell": {"As": 50, "Se": 8, "Te": 42}, "structure": {"method": "A learned potential's quench, last relaxed in r²SCAN+rVV10 by our DFT code.", "cubic_cell_side_angstrom": 14.518, "positions_angstrom": {"As": [[5.49, 4.23, 7.84], [12.47, 1.71, 1.34], [0.38, 13.89, 6.6], [4.01, 8.28, 13.73], [0.58, 11.46, 7.03], [0.73, 5.41, 4.1], [10.59, 2.66, 2.75], [2.12, 11.2, 5.09], [13.87, 4.77, 0.6], [11.35, 11.8, 12.69], [9.0, 1.89, 5.98], [4.61, 12.24, 7.66], [6.01, 1.55, 11.04], [11.81, 7.87, 8.64], [2.18, 12.98, 9.79], [11.61, 10.34, 2.5], [7.49, 14.52, 9.72], [8.92, 1.82, 13.0], [0.84, 0.35, 8.84], [13.36, 11.5, 3.89], [1.54, 3.36, 12.2], [13.21, 2.5, 5.68], [8.23, 6.61, 7.83], [5.52, 2.99, 5.67], [6.65, 6.95, 11.09], [4.17, 3.8, 3.67], [0.22, 12.26, 11.18], [6.8, 13.74, 13.51], [4.01, 5.85, 14.28], [12.18, 10.19, 9.47], [0.7, 13.9, 13.02], [13.64, 7.08, 10.17], [7.79, 2.48, 0.59], [10.83, 3.28, 13.68], [1.83, 10.28, 1.69], [1.75, 3.17, 3.71], [13.34, 14.0, 9.96], [3.55, 10.09, 6.79], [8.14, 12.46, 0.73], [9.55, 4.25, 1.05], [7.76, 10.32, 8.66], [8.14, 12.99, 11.56], [6.5, 5.6, 14.35], [11.87, 13.53, 4.13], [9.62, 7.07, 4.17], [12.84, 10.84, 6.24], [5.06, 11.95, 13.59], [8.59, 2.96, 8.15], [6.27, 10.82, 1.04], [1.68, 8.17, 12.84]], "Se": [[0.05, 5.17, 12.86], [0.81, 6.26, 1.84], [0.39, 9.38, 14.44], [7.25, 7.67, 13.27], [8.83, 1.0, 2.25], [12.96, 4.58, 4.31], [3.64, 8.71, 1.56], [8.66, 7.71, 9.98]], "Te": [[3.83, 4.7, 11.93], [10.03, 11.62, 8.93], [12.85, 2.86, 8.5], [5.61, 9.29, 5.4], [6.39, 6.3, 2.35], [10.3, 4.94, 7.94], [4.24, 2.37, 9.22], [4.72, 1.41, 2.65], [12.01, 7.82, 3.35], [11.0, 14.1, 0.81], [13.87, 0.61, 3.31], [12.05, 9.35, 11.97], [4.66, 2.48, 0.12], [3.37, 13.13, 0.69], [3.21, 14.4, 11.73], [4.45, 8.27, 10.06], [6.41, 11.18, 10.75], [2.55, 10.06, 11.13], [1.27, 2.62, 6.21], [9.42, 8.52, 6.37], [4.33, 6.78, 4.99], [13.46, 1.1, 12.01], [9.85, 1.17, 9.59], [3.46, 14.01, 6.14], [7.58, 3.61, 11.62], [3.51, 5.89, 7.48], [12.16, 14.0, 6.73], [4.96, 12.2, 2.85], [11.79, 6.51, 0.17], [1.13, 8.98, 3.99], [0.75, 8.74, 8.85], [13.48, 8.2, 6.53], [8.08, 8.65, 2.71], [9.4, 10.56, 13.91], [0.06, 5.04, 8.75], [10.8, 5.48, 12.26], [7.79, 3.91, 4.75], [9.55, 11.08, 3.87], [7.06, 11.95, 6.51], [6.67, 0.52, 6.13], [1.82, 2.35, 0.09], [13.18, 12.39, 0.03]]}}, "density": {"method": "The volume that VASP's r²SCAN+rVV10 gave after the learned potential's quench.", "known_error": "It was about 4% under the measured density in 32 chalcogenide glasses and films.", "g_per_cm3": 5.28}, "thermal_conductivity": {"method": "Calculated by the harmonic theory of Allen and Feldman, in r²SCAN+rVV10 without spin, by our plane-wave PAW DFT code. That relaxed the cell's atoms again at its volume, to 0.003 eV/Å, and found its force constants by perturbation theory, at 300 eV and Γ. They were interpolated to 4×4×4 wavevectors. The long-ranged forces of the Born charges are left out in this cell, and the levels there are smeared by 0.05 eV. A mode's diffusivity sums its couplings to the others by the heat flux, and we gave that sum's delta function a Gaussian's standard deviation of 0.33 meV, which is four spacings of the lower half of the modes. The modes have Bose–Einstein statistics, and the structure is frozen at every temperature. Anharmonicity, the long free paths of sound waves, any electrons' heat and a film's interfaces are left out.", "known_error": "It usually reads low, and it failed its check on changes. For about 35 chalcogenide glasses and films at room temperature, it gave a median of about 0.75 of the measured value, and 0.6 to 1.15 for eight in ten. Most bulk selenides read about 0.7, as did Ge₂Sb₂Te₅, the best-measured film, while one laboratory's films and two Te-rich glasses mostly read high. It followed the changes among bulk Ge–Ga–Se glasses, but among like tellurides it did worse than assuming none. Other temperatures are unchecked, and many such glasses soften or crystallise below 600 K.", "cautions": ["Some of these results are doubtful; see the notes after them."], "at_300_k_w_per_m_k": 0.15, "along_x_y_and_z_at_300_k_w_per_m_k": [0.138, 0.165, 0.147], "by_temperature_w_per_m_k": {"100 K": 0.141, "150 K": 0.146, "200 K": 0.148, "250 K": 0.149, "300 K": 0.15, "400 K": 0.151, "500 K": 0.151, "600 K": 0.151}, "notes_on_the_results": {"cautions": ["In this cell, some interpolated modes away from Γ are imaginary, and are left out.", "Its response to a field was very uneven, or off by over 10% by the program's estimate, so it was run again without the field."]}}, "run_times": ["r²SCAN+rVV10 relaxation, perturbation theory with a field and Allen–Feldman sums in our DFT code (100 atoms): 1,405 s on 16 vCPUs (AMD EPYC).", "r²SCAN+rVV10 relaxation, perturbation theory and Allen–Feldman sums in our DFT code (100 atoms): 932 s on 16 vCPUs (AMD EPYC)."]}